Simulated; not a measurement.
{"formula": "SmCo2Ge2", "space_group": "I4/mmm", "property": "magnetic ground state among collinear orders", "method": {"name": "r²SCAN", "program": "our DFT code", "known_error": "On metals of V to Ni other than oxides and halides in our tests, it told rightly whether a magnet has a net moment or is an antiferromagnet in 82 of 96, made strong magnets' net moments 14% too large on average, and gave moments to 13 of 22 that have no magnetic order. Its competing phases and elements may have used one too. Put on one zero, their energies agreed within 0.13 meV per atom in nine of ten, but about one magnetic run in fifty ended in another state."}, "notes": ["The moments are spins alone, and a site's is that within a sphere whose radius is about 0.4 of its atom's shortest bond.", "Sm is calculated as trivalent, with its 4f electrons held in the core, so their moment and levels are left out. Its PAW file is pslibrary's, regenerated with an added f projector that was set by agreement with VASP.", "r²SCAN can give a metal moments that are too large, or that the real one lacks, and can choose the wrong order."], "caution": "Some of these results are doubtful; see the notes after them.", "structure": {"cell": {"a": 4.052, "c": 9.904}, "sites": [["Sm", "2a", 0, 0, 0], ["Co", "4d", 0, 0.5, 0.25], ["Ge", "4e", 0, 0, 0.3674]], "relaxed_in": "r²SCAN", "starting_structure": "a calculated one from the Materials Project"}, "values": {"magnetic_order_without_4f_moments": "antiferromagnetic", "kind_of_order_is_decided_in_this_method": true, "net_moment_without_4f_moments_μB_per_formula_unit": 0.0, "site_moments_without_4f_moments_μB": {"Co": [1.02, -1.02]}, "list_of_orders": [{"order": "the ground state's order (spins opposed in half of the Co–Co pairs at 2.87 Å and all at 4.95 Å)", "energy_meV_per_magnetic_atom": -31}, {"order": "spins opposed in half of the Co–Co pairs at 2.87 Å and none at 4.95 Å", "energy_meV_per_magnetic_atom": -26}, {"order": "spins opposed in all of the Co–Co pairs at 2.87 Å and none at 4.95 Å", "energy_meV_per_magnetic_atom": -3.8}, {"order": "parallel spins (0.7 μB on Co)", "energy_meV_per_magnetic_atom": 0}]}, "measured": ["The measured magnetic order of its Sm atoms is antiferromagnetic, down to 1.8 K, by magnetisation and specific heat, on a single crystal (Kong et al., arXiv:1311.3321, 2013). The calculation holds the 4f electrons of Sm in the core, and so leaves out their moments.", "A real order can be non-collinear, or repeat over a longer distance than any of the few arrangements that are calculated."], "ground_state": {"method": "r²SCAN", "program": "our DFT code", "energy_above_hull_meV_per_atom": 0}, "notes_on_the_results": {"notes": ["By their coarse meshes of k-points, the list's energies can be several meV off.", "Spins are opposed in half of the Co–Co pairs at 2.87 Å and in all at 4.05 Å.", "This is the lowest state found from 17 collinear starts. The list's distances and energies, per Co, are from rougher runs with fewer k-points, on one structure close to the final one. With the two compared states relaxed and with the full k-points, this state lies 33 meV per Co below parallel spins. The list leaves out further states, from +2.7 up.", "Parallel spins gain 15.5 meV per Co over the state without moments, to which they first led, when they are relaxed from the opposed order's symmetrised structure and larger moments. That shifts atoms by up to 0.04 Å, and the gain includes any tilts or other moves that come with it. The comparison of the orders is with that state.", "In its magnetic order, a distortion strains the crystal by up to 1.1%, which is averaged out in the structure that is given."]}}